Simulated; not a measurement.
{"formula": "CoPd", "space_group": "P4/mmm", "property": "magnetic moments under pressure", "method": {"name": "r²SCAN, from cells of slightly less and more volume with the shape and atoms relaxed, at 0 K", "program": "dft", "known_error": "In our tests of r²SCAN on three strongly magnetic metals, the net moment's fall with pressure was within 12% of the measured one in two of them, but three times too small in YFe₂, and in 29 crystals whose d ln m/d ln V was 1 or more, another meta-GGA found no magnetic order in half, and typically differed by a factor of two in the rest."}, "notes": ["The remaining notes are on the crystal's structure and ground state.", "r²SCAN puts the magnetic metals Cr, Fe and Co too low in energy beside many of their compounds, so one that has been made can seem unstable, most of all where that element is among its competing phases.", "r²SCAN can give a metal moments that are too large, or that the real one lacks, and can choose the wrong order."], "caution": "Some of these results are doubtful; see the notes after them.", "structure": {"cell": {"a": 2.64, "c": 3.765}, "sites": [["Co", "1a", 0, 0, 0], ["Pd", "1d", 0.5, 0.5, 0.5]], "relaxed_in": "r²SCAN", "starting_structure": "a calculated one from the Alexandria database"}, "values": {"log_moment_slope_with_log_volume": 0.25, "hydrostatic_bulk_modulus_GPa": 190}, "ground_state": {"method": "r²SCAN", "program": "dft", "energy_above_hull_meV_per_atom": 78, "magnetic_order": "ferromagnetic"}, "notes_on_the_results": {"notes": ["With 2% less and more volume (steps of 0.02 in ln V), and the shape and atoms relaxed, in the same magnetic order, the pressure changes by +4.01 and −3.58 GPa, which is a bulk modulus of 190 GPa. Each 1% of volume changes a by 0.32% and c by 0.36%.", "The integral of the spin density's size, which is 1.37 μB per atom, changes by −0.53% when squeezed and by +0.48% when stretched, so d ln m/d ln V is 0.25. The net moment changes by −0.009 and +0.009 μB per formula unit.", "Its elastic constants didn't settle whether the structure is mechanically stable, and these results are for it with its symmetry kept."]}, "run_times": {"this_property": ["r²SCAN relaxation in a fixed cell, 7 runs (2 atoms, 7,776 k-points, spin-polarised, 1 step): 8 to 10 s each on 16 vCPUs (AMD EPYC), summing to 64 s."]}}